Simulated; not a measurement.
{"formula": "Cu2As2O7", "space_group": "C2/c", "property": "effective masses", "method": {"name": "r²SCAN without spin–orbit coupling or phonons, as the bare bands' conductivity masses, averaged over each edge's carriers at 300 K", "program": "The DFT code and BoltzTraP2 26.3.1", "known_error": "We have no test on magnets or on bands as narrow as its electrons' and holes', whose masses depend strongly on the functional, and whose real carriers often hop as small polarons."}, "notes": ["A carrier's mass is the harmonic mean over directions.", "The distance to the next band is the least at one k-point, among the states within 0.1 eV of the edge.", "The moments are held in their order, which a real crystal may have lost at 300 K. Another order, even of nearly the same energy, can halve or double a heavy mass.", "Values are capped at 50 mₑ. A heavier mass is only rough, and the interpolation's noise can make it far too light.", "The remaining notes are on the crystal's structure and ground state.", "r²SCAN can choose the wrong magnetic order, or give one to a crystal that really has none."], "caution": "Some of these results are doubtful; see the notes after them.", "values": {"electron_mass_mₑ": 4.0, "electron_masses_by_direction_mₑ": {"along b": 1.6, "at 19° from the normal to the ab plane": 9.0, "at 19° from a": "over 50"}, "electron_density_of_states_mass_mₑ": 8.1, "effective_density_of_conduction_states_at_300_K_per_cm3": 5.7e+20, "distance_to_the_next_conduction_band_of_its_spin_eV": 0.0, "hole_mass_mₑ": 5.3, "hole_masses_by_direction_mₑ": {"at 16° from a": 2.1, "at 16° from the normal to the ab plane": 12, "along b": "over 50"}, "hole_density_of_states_mass_mₑ": 7.5, "effective_density_of_valence_states_at_300_K_per_cm3": 5.2e+20, "distance_to_the_next_valence_band_of_its_spin_eV": 0.0}, "structure": {"cell": {"a": 7.385, "b": 8.224, "c": 9.829, "beta": 112.04}, "sites": [["Cu", "8f", 0.0333, 0.1836, 0.49], ["As", "8f", 0.1945, 0.4854, 0.7062], ["O", "4e", 0, 0.5849, 0.25], ["O", "8f", 0.1136, -0.0001, 0.6306], ["O", "8f", 0.1575, 0.3413, 0.1151], ["O", "8f", 0.2322, 0.3312, 0.6086]], "relaxed_in": "r²SCAN", "starting_structure": "a measured one from the Crystallography Open Database"}, "ground_state": {"method": "r²SCAN", "program": "dft", "energy_above_hull_meV_per_atom": 1, "magnetic_order": "antiferromagnetic"}, "notes_on_the_results": {"notes": ["Electrons: 1.57 mₑ along b, 9.02 at 19° from the normal to the ab plane and 110 at 19° from a, with a harmonic mean of 3.97. Their density-of-states mass, with all bands and valleys, is 8.06 mₑ. At the edge's own wavevector, the next band of its spin lies 0.10 eV higher. Among the states within 0.1 eV of the edge, that vertical distance falls to zero.", "Holes: 2.08 mₑ at 16° from a, 11.7 at 16° from the normal to the ab plane and 270 along b, with a harmonic mean of 5.26. Their density-of-states mass, with all bands and valleys, is 7.51 mₑ. At the edge's own wavevector, the next band of its spin lies 0.16 eV lower. Among the states within 0.1 eV of the edge, that vertical distance falls to zero.", "HSE06 puts a band edge in another valley, so the masses may differ from these.", "The gap of these bands, 1.41 eV, is well under HSE06's, 4.20, but HSE06 can overstate the gaps of such compounds, so either may be the nearer.", "The magnetic cell is twice as large as the crystal's primitive cell. That folds the bands, so the next band can be the same one, brought from another wavevector.", "The remaining notes are on the crystal's structure and ground state.", "Without a U, the gap in r²SCAN of a compound with moments on an open d shell can be several times too narrow."]}, "run_times": {"this_property": ["r²SCAN single point with band energies, 9 runs (44 atoms, 72 k-points, spin-polarised): from 49 s (bands at 39 k-points) to 2.6 min (bands at 160 k-points) on 16 vCPUs (AMD EPYC), summing to 18 min.", "BoltzTraP2, band interpolation and Boltzmann transport (44 atoms, 24 bands, 543 irreducible k-points): 10 s on 4 vCPUs (AMD EPYC).", "Together these used 4.7 vCPU-hours."]}}